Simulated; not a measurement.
{"formula": "InGaN2", "space_group": "I-42d", "property": "surface energy and band edges", "of": {"face": "(0 0 1)", "terminations": ["InGa, with 2 N at 1.17 Å beneath it as cut", "2 N, with InGa at 1.17 Å beneath it as cut"]}, "method": {"name": "r²SCAN on a slab", "program": "dft"}, "notes": ["The cut breaks 8.8 Ga–N (1.96 Å) and 8.8 In–N (2.16 Å) bonds per nm², for the two new faces together.", "The slab's two sides differ, so its energy and stress are their means, and any pair of numbers is in the order of the terminations.", "The slab is bare and stoichiometric. A learned potential (PET-OMat) chose its cut."], "caution": "Some of these results are doubtful; see the notes after them.", "structure": {"cell": {"a": 4.771, "c": 9.364}, "sites": [["In", "4a", 0, 0, 0], ["Ga", "4b", 0, 0, 0.5], ["N", "8d", 0.2863, 0.25, 0.125]], "relaxed_in": "r²SCAN", "starting_structure": "a calculated one from the Alexandria database", "slab": {"atoms": 80, "thickness_A": 23.4, "surface_cell": {"a": 4.77, "b": 9.54, "gamma": 90.0}}}, "values": {"mean_surface_energy_J_per_m2": null, "ionisation_energy_eV": null, "electron_affinity_eV": null}, "ground_state": {"method": "r²SCAN", "program": "dft", "energy_above_hull_meV_per_atom": 33, "magnetic_order": "none"}, "notes_on_the_results": {"notes": ["As cut, the slab has an electric field inside, from a polar cut or from charge that passes between its sides, and it wasn't relaxed. Another termination of this face needn't have one. Such a field tilts a slab's levels, and makes its energy depend on its thickness. So its figures are unreliable, and none is given as a value.", "The remaining notes are on the crystal's structure and ground state.", "At its size, the gap in r²SCAN is typically 20 to 40% too narrow, by our tests, and can be under half the real one."], "on_the_method": {"known_error": "None applies, since it gives no value."}}, "run_times": {"this_property": ["The learned potential PET-OMat, first guess at the structure, which DFT may not use (8 atoms): 10 s on 4 vCPUs (AMD EPYC).", "The learned potential PET-OMat, screening and relaxations of candidate slabs, 4 runs (at most 128 atoms): from 49 s (1 face) to 5.5 min (13 faces) on 16 vCPUs (AMD EPYC), summing to 8.2 min.", "r²SCAN relaxation in a fixed cell, 8 runs (cell with vacuum): from 29 s (32 atoms, 16 k-points, 5 steps) to 1.9 min (48 atoms, 15 k-points, 17 steps) on 16 vCPUs (AMD EPYC), summing to 8.4 min.", "r²SCAN single point, 19 runs: from 14 s (48 atoms, 6 k-points, cell with vacuum) to 7.9 min (80 atoms, 70 k-points, cell with vacuum) on 16 vCPUs (AMD EPYC), summing to 25 min.", "r²SCAN single point, 8 runs: from 5 s (8 atoms, 250 k-points) to 60 s (8 atoms, 1,920 k-points) on 4 vCPUs (AMD EPYC), summing to 3.1 min.", "r²SCAN single point with band energies, 4 runs (cell with vacuum): from 70 s (48 atoms, 25 k-points, bands at 38 k-points) to 2.7 min (80 atoms, 20 k-points, bands at 29 k-points) on 16 vCPUs (AMD EPYC), summing to 7.5 min.", "r²SCAN single point with band energies, 2 runs (8 atoms, bands at 1 k-point): 5 s (6×6×6 k-mesh) and 6 s (147 k-points) on 4 vCPUs (AMD EPYC).", "HSE06 single point (8 atoms, 147 k-points): 29 s on 16 vCPUs (Intel Xeon).", "HSE06 single point, 4 runs (cell with vacuum): from 3.8 min (32 atoms, 9 k-points) to 27 min (48 atoms, 8 k-points) on 16 vCPUs (AMD EPYC), summing to 61 min.", "Together these used 30 vCPU-hours.", "These runs were for 6 cuts of its faces together."]}}